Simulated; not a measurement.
{"formula": "CsH5I2O6F4", "space_group": "P2_1/c", "property": "band gap", "method": {"name": "HSE06, without phonons or spin–orbit coupling, but for the values that name the coupling", "program": "dft"}, "notes": ["The change that spin–orbit coupling makes to the gap is from HSE06 made self-consistent with it.", "Coordinates of k are in the reciprocal axes of the conventional cell."], "structure": {"cell": {"a": 4.501, "b": 7.914, "c": 13.92, "beta": 91.22}, "sites": [["Cs", "2a", 0, 0, 0], ["H", "2c", 0, 0, 0.5], ["H", "4e", 0.1696, 0.0751, 0.3933], ["H", "4e", 0.1878, 0.5778, 0.1048], ["I", "4e", 0.4859, 0.1892, 0.7058], ["O", "4e", 0.0044, 0.5992, 0.0659], ["O", "4e", 0.095, 0.2181, 0.7033], ["O", "4e", 0.486, 0.0273, 0.3363], ["F", "4e", 0.4824, 0.0947, 0.8396], ["F", "4e", 0.5091, 0.241, 0.0678]], "relaxed_in": "r²SCAN", "starting_structure": "a measured one from the Crystallography Open Database"}, "values": {"band_gap_eV": 5.44, "gap_type": "direct", "valence_top_at": "zone-boundary point k = (0.5, 0, 0)", "conduction_bottom_at": "zone-boundary point k = (0.5, 0, 0)", "least_direct_gap_eV": 5.44, "band_gap_with_spin_orbit_eV": 5.32, "least_direct_gap_with_spin_orbit_eV": 5.32}, "ground_state": {"method": "r²SCAN", "program": "dft", "energy_above_hull_meV_per_atom": 0, "band_gap_eV": 4.53, "band_gap_with_spin_orbit_eV": 4.4, "magnetic_order": "none"}, "notes_on_the_results": {"on_the_method": {"known_error": "In our tests on crystals other than halides to which it gave 4 to 6 eV, HSE06 missed 14 measured band gaps by 0.4 eV on average, nearly always too narrow, and 28 edges of absorption by as much, either way."}}, "run_times": {"this_property": ["HSE06 single point with band energies (36 atoms, 18 k-points, bands at 3 k-points): 44 s on 16 vCPUs (AMD EPYC).", "HSE06 single point (36 atoms, 8 k-points): 21 s on 16 vCPUs (AMD EPYC).", "HSE06+SOC single point (36 atoms, 8 k-points): 1.9 min on 16 vCPUs (AMD EPYC).", "Together these used 48 vCPU-minutes."]}}